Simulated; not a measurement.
{"formula": "VMoCrMn", "space_group": "F-43m", "property": "optical response and colour of a metal", "method": {"name": "r²SCAN", "program": "dft", "known_error": "In our tests on 21 metals, its reflectance near 633 nm missed the measured one by 4 percentage points in the median, but by 19 to 28 in copper, TiN and AuAl₂, and in an earlier test by 38 in VN."}, "notes": ["The spectrum is that of independent particles, without local fields or spin–orbit coupling. The free electrons' damping isn't calculated, but taken as 0.1 eV. The transitions between bands are smeared by 0.1 eV, and their lifetimes, which would smooth peaks and dips, are left out.", "A reflectance is a flat surface's at normal incidence, and the colour is that of its mirror reflection in daylight. They and ε are means over polarisations. The film is free-standing and has that mean ε, and the sunlight is AM1.5G. The sphere is far smaller than the wavelength, and a value for a range is a mean over photon energy.", "These are the figures of the magnetic order that is given, and can change much with that order. The plasma energy and colour can be far off if the moments are false.", "The lowest plasmon is taken as the first energy at which ε₁ rises through zero with an ε₂ under 2, or under 5 if that zero is sharp. The strongest peak of energy loss can lie far higher. Over 8 eV ε₁ often grazes zero, so the plasmon can be many eV wide, and another zero could have counted. Its energy hasn't been tested against measurement.", "The remaining notes are on the crystal's structure and ground state.", "r²SCAN puts the magnetic metals Cr, Fe and Co too low in energy beside many of their compounds, so one that has been made can seem unstable, most of all where that element is among its competing phases.", "r²SCAN can give a metal moments that are too large, or that the real one lacks, and can choose the wrong order."], "structure": {"cell": {"a": 5.945}, "sites": [["V", "4a", 0, 0, 0], ["Mo", "4b", 0.5, 0.5, 0.5], ["Cr", "4c", 0.25, 0.25, 0.25], ["Mn", "4d", 0.75, 0.75, 0.75]], "relaxed_in": "r²SCAN", "starting_structure": "a calculated one from the Alexandria database"}, "values": {"unscreened_plasma_energy_of_free_electrons_eV": 4.3, "lowest_plasmon_eV": 10.45, "interband_onset_eV": null, "reflectance_percent": {"450 nm": 58, "550 nm": 58, "633 nm": 58, "650 nm": 58}, "permittivity_at_633_nm": {"ε1": 11, "ε2": 33}, "interband_ε2": {"0.5 eV": 35, "0.75 eV": 47, "1 eV": 43, "1.25 eV": 34, "1.5 eV": 28, "2 eV": 32, "3 eV": 31, "5 eV": 14}, "colour_CIELAB": {"L*": 81, "a*": 0, "b*": -1, "C*": 1}, "sunlight_absorbed_by_an_opaque_piece_percent": 40, "daylight_through_a_10_nm_film_percent": 12, "absorption_of_a_small_sphere_in_water_um2_per_um3": {"400 to 700 nm": 7.4, "700 to 1350 nm": 3.7}, "mean_interband_ε2_from_800_to_2500_nm": 38}, "ground_state": {"method": "r²SCAN", "program": "dft", "energy_above_hull_meV_per_atom": 148, "magnetic_order": "ferrimagnetic"}, "notes_on_the_results": {"notes": ["The mean ε₁ first rises through zero at 0.64 eV, but with an ε₂ of 46 that is too damped to count as a plasmon. The lowest zero that is sharp, or has little loss, is the plasmon at 10.45 eV.", "Up to 8 eV, the mean ε₂ of the transitions between bands has a local peak of 49 at 0.8 eV. It is already over 1 at 0.3 eV, the lowest energy that is looked at, so no onset is given. A clear window, in which it stays under 1 just above the plasmon, is looked for only where the plasmon lies under 5 eV.", "The absorption of a small sphere of it in water has no strong, clear peak between 0.5 and 5 eV, but rises to 26 μm² per μm³ by 5 eV. The sphere's plasmon needs ε₁ near −3.5 and a small ε₂."]}, "run_times": {"this_property": ["r²SCAN single point with independent-particle optics (4 atoms, 16×16×16 k-mesh, 67 bands, k·p interpolation between the k-points, spin-polarised): 67 s on 4 vCPUs (AMD EPYC)."]}}